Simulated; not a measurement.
{"material": "amorphous Sc₀.₉Zr₀.₁O₁.₅₅ on Si", "family": "amorphous insulators on silicon, germanium and other cubic channels", "design": {"channel": "Si", "host": "Sc", "guest": "Zr", "share": 0.1, "nitrogen": 0}, "what": "one cell of amorphous Sc₀.₉Zr₀.₁O₁.₅₅", "formula": "Sc36Zr4O62", "method": "Quenched from the melt with the learned potential PET-MAD, which also gave the vibrations, and relaxed with its cell in r²SCAN (our DFT code). The gap with vibrations is from one snapshot, so its difference from the gap at rest is noisy. A gap is at Γ. It passes over one filled level for every 20 anions, and up to as many empty ones that are spread over fewer than ten atoms. Our DFT code is version 0.2.0, and VASP is version 6.6.1, in our patched build r10. PET-MAD gives forces in two ways, as the gradient of its energy and by a quicker direct prediction, which needn't agree with it. This cell was quenched with the gradient, and the glasses in the method's own check against measurements with the direct forces. The optical permittivity is from r²SCAN in VASP.", "check_against_measurements": {"summary": "This method failed its check, against internal photoemission from one group on 12 channels and photoemission from seven groups on silicon. Between channels, a change in the insulator's conduction edge over the channel's valence edge was 0.68 eV off (root mean square), where 0.5 was allowed and predicting no change gives 0.70. A change of insulator was 0.69 eV off for electrons, against 0.64, and 0.87 for holes, against 0.92. Without silica, both were about twice as far off as predicting no change. Against internal photoemission, the conduction edges of insulators other than silica lay 0.5 eV too low on silicon, on average, and 0.5 eV too high on germanium. Barriers for holes were 0.7 eV too high on average, and Al₂O₃'s and HfO₂'s on silicon 0.9 to 2.3 eV too high. Nine of the alloy channels weren't compared, SiGe among them. The channel's gap, which the barrier for electrons subtracts, is unchecked, as are the density, the permittivity and the bonds.", "properties": {}}, "caveats": ["By our own rule, a cell is partly crystallised if its cations' strongest Bragg peak is over half a perfect crystal's. Glassy ones have 0.15 to 0.4 of it, and some lie between.", "The hybrid's gaps of these glasses can miss those of real films by about 2 eV either way. Silica's is 9.9 eV against a measured 8.9 (Afanas'ev and Stesmans, 2000)."], "quench_ps": 13.8, "partly_crystallised": false, "density_g_cm3": 3.95, "optical_permittivity_zz": 4.319, "gap_ev": {"r2scan": 4.481, "hse06": 5.635, "dielectric_dependent_pbe0": 6.214, "dielectric_dependent_pbe0_with_vibrations": 5.88}, "cations": {"Sc": {"anions_around": 5.833, "median_bond_angstrom": 2.106}, "Zr": {"anions_around": 6.0, "median_bond_angstrom": 2.098}}, "largest_force_left_ev_angstrom": 0.043, "structure_from_learned_potential": {"lattice_angstrom": [[10.817, 0.0, 0.0], [0.0, 10.817, 0.0], [0.0, 0.0, 10.817]], "sites_fractional": [["Zr", 0.3879, 0.1386, 0.8106], ["O", 0.2195, 0.1966, 0.8468], ["Sc", 0.6152, 0.3834, 0.8227], ["O", 0.0014, 0.3753, 0.1982], ["Sc", 0.9225, 0.8295, 0.958], ["O", 0.4811, 0.7711, 0.6843], ["O", 0.4734, 0.513, 0.2224], ["O", 0.9191, 0.9718, 0.8282], ["O", 0.3059, 0.8594, 0.1358], ["Sc", 0.6273, 0.5244, 0.5737], ["Sc", 0.1, 0.3549, 0.8555], ["Sc", 0.4194, 0.7002, 0.1576], ["O", 0.7267, 0.2523, 0.9088], ["O", 0.7835, 0.0444, 0.0893], ["Sc", 0.6842, 0.6672, 0.0205], ["O", 0.9913, 0.7158, 0.8127], ["O", 0.7383, 0.5126, 0.9102], ["Sc", 0.801, 0.114, 0.8004], ["Sc", 0.231, 0.0493, 0.5637], ["O", 0.7826, 0.156, 0.6146], ["O", 0.0634, 0.7114, 0.5769], ["O", 0.7762, 0.5407, 0.1474], ["Sc", 0.9263, 0.477, 0.3413], ["Zr", 0.3504, 0.4923, 0.3757], ["Sc", 0.1319, 0.2507, 0.4315], ["O", 0.2752, 0.0709, 0.3857], ["Sc", 0.1986, 0.784, 0.9941], ["Sc", 0.1714, 0.7165, 0.4311], ["O", 0.2833, 0.8435, 0.5363], ["O", 0.4844, 0.9236, 0.3502], ["O", 0.9979, 0.4697, 0.7197], ["O", 0.5945, 0.6684, 0.4474], ["O", 0.0018, 0.4685, 0.9676], ["O", 0.9904, 0.365, 0.4732], ["Sc", 0.0079, 0.8533, 0.6867], ["Sc", 0.3263, 0.8562, 0.7303], ["O", 0.8133, 0.1624, 0.3483], ["Sc", 0.901, 0.3241, 0.6341], ["Sc", 0.1375, 0.5923, 0.6997], ["Sc", 0.4175, 0.3674, 0.1043], ["Sc", 0.663, 0.5828, 0.2886], ["O", 0.5252, 0.2536, 0.2084], ["Sc", 0.1845, 0.9823, 0.2505], ["O", 0.7564, 0.7571, 0.8742], ["O", 0.7269, 0.4394, 0.4018], ["Sc", 0.6385, 0.1685, 0.0612], ["Sc", 0.6488, 0.8309, 0.7343], ["Sc", 0.8821, 0.0478, 0.4747], ["Sc", 0.1093, 0.5365, 0.1084], ["O", 0.0516, 0.1025, 0.5187], ["O", 0.2492, 0.5358, 0.5332], ["O", 0.7578, 0.2852, 0.1537], ["O", 0.2506, 0.4575, 0.7817], ["O", 0.1556, 0.9636, 0.7226], ["O", 0.2889, 0.1182, 0.1484], ["O", 0.0716, 0.5974, 0.2963], ["O", 0.6042, 0.7369, 0.1921], ["O", 0.3478, 0.684, 0.349], ["O", 0.7478, 0.4239, 0.6793], ["O", 0.2544, 0.2484, 0.5725], ["O", 0.4764, 0.4273, 0.4862], ["O", 0.0885, 0.9357, 0.0016], ["Sc", 0.6988, 0.9088, 0.2006], ["Sc", 0.6702, 0.2766, 0.3355], ["O", 0.0642, 0.1302, 0.2662], ["Sc", 0.9488, 0.7538, 0.244], ["O", 0.2519, 0.3502, 0.2971], ["O", 0.5614, 0.1651, 0.4393], ["Zr", 0.4654, 0.8068, 0.4817], ["Zr", 0.1496, 0.2512, 0.1398], ["O", 0.3544, 0.9573, 0.8856], ["O", 0.6279, 0.9038, 0.5499], ["O", 0.0211, 0.1961, 0.0196], ["O", 0.8184, 0.7962, 0.1079], ["O", 0.8691, 0.8977, 0.5843], ["O", 0.2315, 0.3813, 0.0406], ["O", 0.8217, 0.9017, 0.34], ["O", 0.2772, 0.6186, 0.0586], ["O", 0.5031, 0.51, 0.7222], ["O", 0.5007, 0.6947, 0.9767], ["Sc", 0.8457, 0.5906, 0.7765], ["Sc", 0.3621, 0.3915, 0.6403], ["O", 0.8387, 0.6526, 0.3614], ["O", 0.5523, 0.0179, 0.149], ["O", 0.2517, 0.7091, 0.8184], ["O", 0.4039, 0.0312, 0.6506], ["Sc", 0.3993, 0.0027, 0.0548], ["O", 0.4901, 0.4314, 0.9568], ["Sc", 0.3946, 0.5777, 0.8765], ["Sc", 0.0766, 0.0711, 0.8723], ["Sc", 0.5914, 0.0887, 0.6043], ["Sc", 0.8375, 0.4079, 0.0342], ["O", 0.0875, 0.8488, 0.3276], ["O", 0.468, 0.1706, 0.9727], ["O", 0.0427, 0.7102, 0.073], ["O", 0.9713, 0.225, 0.7783], ["Sc", 0.4481, 0.1001, 0.3124], ["O", 0.4995, 0.2579, 0.716], ["O", 0.6415, 0.0155, 0.7788], ["Sc", 0.7677, 0.781, 0.4828], ["Sc", 0.8928, 0.1581, 0.1803], ["O", 0.742, 0.673, 0.6421]]}, "structure_after_r2scan": {"lattice_angstrom": [[10.535, 0.194, 0.055], [0.194, 10.791, -0.561], [0.055, -0.561, 11.035]], "sites_fractional": [["Zr", 0.4045, 0.1398, 0.8167], ["O", 0.224, 0.1943, 0.8561], ["Sc", 0.6285, 0.391, 0.8143], ["O", 0.0054, 0.3861, 0.1975], ["Sc", 0.8885, 0.864, 0.9739], ["O", 0.4806, 0.7738, 0.6679], ["O", 0.473, 0.507, 0.2197], ["O", 0.9074, 0.9812, 0.8339], ["O", 0.2952, 0.8547, 0.1278], ["Sc", 0.6352, 0.5313, 0.5708], ["Sc", 0.1089, 0.3558, 0.8358], ["Sc", 0.4062, 0.6941, 0.1545], ["O", 0.7271, 0.2572, 0.9144], ["O", 0.7963, 0.0263, 0.0771], ["Sc", 0.6824, 0.6638, 0.0218], ["O", 0.9935, 0.724, 0.8284], ["O", 0.7556, 0.5136, 0.9026], ["Sc", 0.7996, 0.1229, 0.7869], ["Sc", 0.221, 0.055, 0.571], ["O", 0.7766, 0.1584, 0.6089], ["O", 0.0687, 0.7066, 0.581], ["O", 0.766, 0.5317, 0.1347], ["Sc", 0.9358, 0.4812, 0.35], ["Zr", 0.3569, 0.4882, 0.376], ["Sc", 0.1419, 0.2486, 0.4324], ["O", 0.2695, 0.0676, 0.39], ["Sc", 0.167, 0.7679, 0.9815], ["Sc", 0.1627, 0.7322, 0.4276], ["O", 0.278, 0.8547, 0.532], ["O", 0.4992, 0.925, 0.3461], ["O", 0.0071, 0.4673, 0.7184], ["O", 0.5947, 0.6685, 0.4484], ["O", 0.0155, 0.4525, 0.9707], ["O", 0.9973, 0.3732, 0.4733], ["Sc", 0.9984, 0.8494, 0.6996], ["Sc", 0.317, 0.8559, 0.7238], ["O", 0.8059, 0.1499, 0.345], ["Sc", 0.9139, 0.3131, 0.6234], ["Sc", 0.1485, 0.5856, 0.6893], ["Sc", 0.4384, 0.3585, 0.0903], ["Sc", 0.6593, 0.5734, 0.282], ["O", 0.5272, 0.2478, 0.2152], ["Sc", 0.1792, 0.9809, 0.2477], ["O", 0.7411, 0.7682, 0.8794], ["O", 0.7364, 0.4443, 0.3966], ["Sc", 0.6467, 0.1535, 0.0612], ["Sc", 0.6404, 0.8408, 0.738], ["Sc", 0.8814, 0.0427, 0.4691], ["Sc", 0.112, 0.5356, 0.1115], ["O", 0.039, 0.1273, 0.5265], ["O", 0.2651, 0.5262, 0.5404], ["O", 0.7621, 0.277, 0.1556], ["O", 0.2617, 0.4549, 0.7786], ["O", 0.1447, 0.9656, 0.7217], ["O", 0.2894, 0.1068, 0.1531], ["O", 0.0792, 0.6045, 0.2991], ["O", 0.592, 0.7252, 0.1996], ["O", 0.3421, 0.6831, 0.351], ["O", 0.7571, 0.4269, 0.6674], ["O", 0.2546, 0.2486, 0.5817], ["O", 0.4936, 0.4215, 0.4757], ["O", 0.0788, 0.9383, 0.0013], ["Sc", 0.6701, 0.8968, 0.2247], ["Sc", 0.6635, 0.2774, 0.3447], ["O", 0.0667, 0.1411, 0.2691], ["Sc", 0.9375, 0.7557, 0.2462], ["O", 0.2539, 0.3401, 0.315], ["O", 0.5521, 0.1673, 0.4405], ["Zr", 0.4652, 0.8154, 0.4765], ["Zr", 0.1537, 0.2534, 0.1453], ["O", 0.3708, 0.9624, 0.8718], ["O", 0.6281, 0.9065, 0.5537], ["O", 0.0151, 0.1938, 0.0315], ["O", 0.8013, 0.7916, 0.1154], ["O", 0.8796, 0.9051, 0.5818], ["O", 0.251, 0.3808, 0.0731], ["O", 0.8095, 0.8937, 0.3482], ["O", 0.2707, 0.6141, 0.0381], ["O", 0.5125, 0.5119, 0.72], ["O", 0.4953, 0.7014, 0.9836], ["Sc", 0.8513, 0.5962, 0.7772], ["Sc", 0.378, 0.3849, 0.6314], ["O", 0.8373, 0.6517, 0.3543], ["O", 0.5507, 0.0103, 0.1409], ["O", 0.2553, 0.7108, 0.8091], ["O", 0.3996, 0.0337, 0.6476], ["Sc", 0.3956, 0.9835, 0.0468], ["O", 0.4977, 0.4372, 0.9488], ["Sc", 0.3941, 0.5773, 0.876], ["Sc", 0.0732, 0.075, 0.8809], ["Sc", 0.5847, 0.0953, 0.5963], ["Sc", 0.8449, 0.3898, 0.0293], ["O", 0.0746, 0.8645, 0.3345], ["O", 0.4709, 0.1764, 0.9852], ["O", 0.0333, 0.7079, 0.0843], ["O", 0.9715, 0.2265, 0.7785], ["Sc", 0.4416, 0.102, 0.307], ["O", 0.5062, 0.2567, 0.7161], ["O", 0.6296, 0.0319, 0.7791], ["Sc", 0.7704, 0.7802, 0.489], ["Sc", 0.8948, 0.1485, 0.1814], ["O", 0.7531, 0.682, 0.643]]}, "run_times": ["r²SCAN and HSE06 on the channel's crystal in our DFT code (8 atoms): 26 s on 16 vCPUs (Intel Xeon).", "melt and quench of the insulator on the channel with PET-MAD, 10 runs (224 atoms): 572 to 1,196 s each on 16 vCPUs (AMD EPYC, Intel Xeon).", "r²SCAN relaxation of the stack in our DFT code, 10 runs (224 atoms): 102 to 228 s each on 16 vCPUs (AMD EPYC, Intel Xeon).", "melt, quench and vibrations of the glass with PET-MAD, on its energy's gradient, 6 runs (102 atoms): 2,835 to 3,327 s each on 4 vCPUs (AMD EPYC).", "r²SCAN relaxation of the glass in our DFT code, 6 runs (102 atoms): 79 to 308 s each on 16 vCPUs (AMD EPYC, Intel Xeon).", "levels of the glass in our DFT code, once with HSE06 and twice with dielectric-dependent PBE0, 6 runs (102 atoms): 194 to 347 s each on 16 vCPUs (AMD EPYC, Intel Xeon)."]}